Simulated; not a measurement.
{"film": "amorphous In–Ga–Zn oxide (In:Ga:Zn = 3:1:1)", "defect": "one Cl in place of an O", "series": "Cl atoms in place of O in amorphous In–Ga–Zn oxide (In:Ga:Zn = 3:1:1), from site to site", "method": "Plane-wave PAW DFT in our DFT code, at the one k-point (¼, ¼, ¼) and at the film's own fixed lattice. r²SCAN found the structures, with the middle of a smooth cutoff at 330 eV in the searches and then at 540 eV. HSE06, DD-PBE0 and HISS are single points at those structures, at 510 eV. DD-PBE0 has 1/ε∞ = 0.26 of exact exchange, by the film's calculated ε∞, and HISS is a double range-separated hybrid. An even number of electrons was relaxed without spin, and then tested for a lower magnetic state in r²SCAN, but not in the hybrids. \"HSE06, relaxed\" is no single point, but has each structure converged again in HSE06. At each charge DFT relaxed starting structures about the site. Where a first round of those gave a form of the wanted sort, with an even number of electrons, a learned potential proposed more. The lowest form of that sort was taken, which needn't be the lowest in the cell. Where hops were searched, it then settled, step by step, into any lower minimum that it reaches with its charge kept, either over less than 0.2 eV or, if that minimum is no hop away, by a way no higher than its lowest hop. The film wasn't annealed about it. At +1 it's the ion Cl⁻ at the chosen O's site, or within 2.5 Å of it. At −1, r²SCAN searched for a form that traps two further electrons on metals, of which one lies within 4.2 Å of that site or of the ion. Where there is none, or the level (+1/−1) lies over the conduction edge, it's a shallow donor as far as this search shows, and any such trap is at most metastable. Its starts had the ion at or beside its site, so that form and level are for an ion that has had no time to diffuse away. Parting into a neutral vacancy and a distant ion is often lower, and is estimated apart, where both were calculated. That adds the vacancy's formation energy to that of the added ion that is its cell's lowest in r²SCAN, with no interaction or barrier. Charge 0 wasn't searched, since all three traps of one electron that we tested gave it to the band in a larger cell. A formation energy has the Fermi level at the same method's conduction edge, counts Cl from ½Cl₂ and O from ½O₂ at rest, and has Kumagai and Oba's correction for a charge's images. A level (q/q′) is the Fermi level at which those charges' lowest forms tie. Unless they say otherwise, levels are counted from the same method's conduction edge in the perfect cell, with its atoms at rest, so a positive one is in the band. The valence edge is that cell's highest filled level, and a level under it means that the holes would rather be in the band. Two charges' forms may lie at different places, and what is calculated from both then includes the energy of that move. The edges are from a 2×2×2 mesh through Γ. Electrons that spread over more than a quarter of the atoms are the band's, and give no value. Atoms' charges and spins, lengths and harmonic wavenumbers are r²SCAN's, the last with all but the defect's own atoms held. A free energy adds the ideal gases, those atoms' modes and an O₂'s spin states, less the chosen O's three modes for each O of the film that those atoms include or replace, and no other change in the film's vibrations or edges. To see whether the glass itself had relaxed, each of r²SCAN's forms was undone and relaxed, which can miss a gain. A form one hop away wasn't, and may include one. It's the end of a hop that was recorded, and others may end lower. In, Ga and Zn count as bonded to O, F or N within 2.65, 2.35 and 2.5 Å, and to Cl within 0.35 more. Two anions are bonded within 2.1 Å, or 2.3 with Cl. A metal's count of O leaves out an added O₂. Its bond to O is broken or made if it passes that length by 0.15 Å on both sides. Coordinates are in Å from the middle of the defect's anions, or from the O that has most of a lone hole, as are a form's distances to the chosen site and to other forms. The film's change leaves out any atom that is added or taken out, with its bonds.", "film's_making": "The film is modelled by 8 cubic, periodic and stoichiometric cells of 168 atoms, with no surface and no hydrogen of their own. A learned potential cooled each from a melt, at 10 K/ps from 1,900 to 700 K, at no pressure. r²SCAN relaxed the cells to zero pressure, though a cube keeps a shear stress of about 1 GPa, and aged them: it put a vacancy (neutral, and +2) or a proton at each O, or a hydride beside each metal atom, relaxed, undid that and relaxed again, and kept any form that was over 0.04 eV lower with no O–O or metal–metal bond. A wider search can still find lower ones. A sputtered or ALD film isn't made so, and its structure may differ.", "known_errors": "At 30 sites of ten such defects in three compositions, r²SCAN's search was repeated with up to twice the starts and other random shakes. Of their 55 forms, 51 kept their energy within 0.05 eV. The other four differed by 0.3 to 0.5 eV (20 to 35% of r²SCAN's mean gap), two each way, so a search can miss a lower form. The two that fell were among the five traps beside F or Cl, so the level (+1/−1) may well be too high, there by 0.15 eV. In cells four times as large, relaxed again in r²SCAN at the lower cutoff and with no new search, 55 formation energies moved by 0.13 eV, and 39 levels by 0.12 (root mean squares; both about 9% of that gap). Those of charged added O, of two holes and of two trapped electrons moved by up to 0.5. At the same structures, 16 r²SCAN levels differed in VASP by 0.04 eV, and 47 formation energies by 0.08 (root mean squares; 3 and 6% of that gap). At 15 sites this defect's formation energy at +1 was higher there, by 0.13 eV (9%) on average, for a reason that we haven't traced. From each method's conduction edge, 27 two-electron levels of added O, and of N, F or Cl in an O's place, lay on average 0.60 eV higher in r²SCAN than in the RPA with G₀W₀'s edge, and 0.42 higher in HSE06 (20 and 14% of G₀W₀'s gap). DD-PBE0's and HISS's differed from the RPA's by 2 and 4% of it (root mean squares).", "lab_check": "No energy or level of this defect in an amorphous film was compared with a measurement, so those and their trends with composition are unchecked. In crystals, the enthalpies of making ZnCl₂, GaCl₃ and InCl₃ from their metals' oxides and Cl₂, with O₂ given off, were compared with measured ones, at 298 K and with r²SCAN's harmonic modes. HSE06's were 0.06 eV off for each Cl (a root mean square; 25% of these small enthalpies), within our bar of 0.2 eV, r²SCAN's 28%, DD-PBE0's 24% and HISS's 9%. HSE06's changes between metals were off by 12% of the measured changes, within our bar of 50%. None has dispersion, which would lower these open crystals, so errors may cancel there. HSE06's gap of amorphous InGaZnO₄ is 21% under measured ones, and DD-PBE0's and HISS's are 8 to 9% over.", "cell": {"atoms": "In42 Ga14 Zn14 O98", "side_Å": 13.0, "film's_density_g/cm³": 6.27}, "site": "cell 3, site 136 (In3Ga), an O that was chosen at random, apart from its cell's others", "that_O_in_the_perfect_film": {"its_metals_(and_how_many_O_each_has)": "Ga at 1.87 Å (5 O), In at 2.18 Å (5 O), In at 2.25 Å (6 O), In at 2.30 Å (5 O)", "Bader_charge_e": -1.31, "electron's_potential_energy_over_the_mean_at_O_eV": -0.34, "atoms_within_3.5_Å_of_it_xyz": "O 0.00 0.00 0.00; Ga 0.81 -0.43 1.64; In 1.86 0.38 -1.08; In -0.59 -1.81 -1.21; In -0.65 2.20 0.23; O 2.65 -0.20 0.74; O -1.01 -0.63 2.55; O 1.48 2.43 -0.12; O 1.57 -1.64 -1.74; O -1.66 -0.28 -2.42; O -2.59 1.30 0.70; O 1.15 1.18 2.57; O -2.48 -1.94 -0.08; O -1.40 2.35 -1.72; In -2.86 -0.64 1.51; O 1.28 1.43 -2.71; O 1.19 -2.09 2.36"}, "cell's_gap_eV": {"r²SCAN": 1.14, "HSE06": 2.22, "DD-PBE0": 3.01, "HISS": 3.12, "HSE06, relaxed": 2.33}, "calculated_static_permittivity_in_the_correction": 13.9, "charges": [{"charge": "+1", "starting_structures": "25", "it_is": "a chloride ion", "its_anions": [{"atom": "Cl", "its_metals_(and_how_many_O_each_has)": "Ga at 2.30 Å (4 O), In at 2.57 Å (5 O), In at 2.63 Å (4 O), In at 2.81 Å (5 O)", "Bader_charge_e": -0.65}], "from_the_chosen_site_Å": 0.39, "film's_change": {"furthest_move": "O by 0.82 Å", "move_over_0.5_Å": "4 O, 1 In and 1 Zn", "bonds_broken": "2 In–O and 2 Zn–O", "bonds_made": "4 In–O, 1 Ga–O and 1 Zn–O"}, "atoms_within_3.5_Å_xyz": "Cl 0.00 0.00 0.00; Ga 1.15 -0.76 1.84; In -0.32 -2.16 -1.35; In -0.09 2.63 -0.15; In 2.55 0.10 -1.18; O 2.66 -0.75 0.72; O -1.49 -0.60 -2.38; O -2.58 1.02 0.76; O -0.69 -0.90 2.64; O 1.99 2.18 -0.14; O -1.21 2.14 -1.79; O -2.19 -2.20 -0.05; In -2.57 -0.89 1.57; O 1.86 -1.88 -1.78; O 1.57 0.88 2.67; O 1.52 1.06 -2.67; In -2.87 0.85 -1.39", "its_own_atoms'_wavenumbers_cm⁻¹": [301, 248, 216], "formation_energy_eV": {"r²SCAN": 2.34, "HSE06": 2.55, "DD-PBE0": 2.89, "HISS": 3.04, "HSE06, relaxed": 2.61}, "of_which_the_images'_correction_in_r²SCAN_eV": 0.06, "to_add_for_a_free_energy_eV": {"against": "1 bar of Cl₂ and 0.2 bar of O₂"}}, {"charge": "−1", "starting_structures": "31, of which 31 shared their charge with a band, or had no bond to hold it", "no_form": "r²SCAN found none here, and the hybrids weren't tried."}], "levels_from_the_conduction_edge_eV": "None was found: in r²SCAN no form kept further electrons at the defect, so there it's probably a shallow donor.", "formation_energy_of_this_site's_bare_vacancy,_before_any_settling_elsewhere,_by_charge_eV": {"+2": {"r²SCAN": 3.74, "HSE06": 3.88, "DD-PBE0": 4.6, "HISS": 5.05, "HSE06, relaxed": 3.97}, "0": {"r²SCAN": 4.05, "HSE06": 3.71, "DD-PBE0": 3.73, "HISS": 4.01, "HSE06, relaxed": 3.7}}, "energy_of_filling_it_from_½Cl₂,_with_electrons_at_the_conduction_edge_eV": {"from charge 0 to +1": {"r²SCAN": -1.72, "HSE06": -1.16, "DD-PBE0": -0.84, "HISS": -0.97, "HSE06, relaxed": -1.09}, "from charge +2 to +1": {"r²SCAN": -1.41, "HSE06": -1.33, "DD-PBE0": -1.71, "HISS": -2.01, "HSE06, relaxed": -1.36}}, "if_it_parts_into_that_vacancy_and_a_distant_ion": {"added_ions_compared_in_this_cell": 1, "formation_energy_of_the_lowest_at_−1_eV": {"r²SCAN": -0.54, "HSE06": -0.3, "DD-PBE0": -0.67, "HISS": -0.85, "HSE06, relaxed": -0.33}, "its_sum_with_the_neutral_vacancy's_eV": {"r²SCAN": 3.51, "HSE06": 3.41, "DD-PBE0": 3.06, "HISS": 3.16, "HSE06, relaxed": 3.36}, "level_(+1/−1)_with_that_sum,_from_the_conduction_edge_eV": {"r²SCAN": 0.59, "HSE06": 0.43, "DD-PBE0": 0.09, "HISS": 0.06, "HSE06, relaxed": 0.38}}, "note_on_the_runs": "A run of rough relaxations has up to four, with the time of all and the steps of the longest.", "run_times": ["rough r²SCAN relaxations of a search, in our DFT code, 23 runs (168 atoms): 222 to 2,187 s each on 4 vCPUs (AMD EPYC, Intel Xeon).", "relaxations with a learned potential, and not DFT (168 atoms): 7 s on one shared H100.", "r²SCAN relaxation and single point, in our DFT code, 3 runs (168 atoms): 217 to 686 s each on 8 vCPUs (AMD EPYC, Intel Xeon).", "single points in HSE06, DD-PBE0, HISS, with the search for lower states, in our DFT code (168 atoms): 44 s on one H100.", "HSE06 relaxation and single point, in our DFT code (168 atoms): 36 s on one H100.", "r²SCAN force constants by finite differences, in our DFT code, 2 runs (168 atoms): 266 to 369 s each on 8 vCPUs (AMD EPYC).", "the molecule Cl₂ in each method, with its modes, in our DFT code (2 atoms): 277 s on 8 vCPUs (Intel Xeon).", "the molecule O₂ in each method, in our DFT code (2 atoms): 46 s on one H200.", "rough r²SCAN relaxations of a search, in our DFT code (168 atoms): 112 s on 8 vCPUs (Intel Xeon).", "single points in HSE06, DD-PBE0, HISS, with the search for lower states, in our DFT code (168 atoms): 48 s on one H200.", "HSE06 relaxation and single point, in our DFT code (168 atoms): 31 s on one H200.", "single points in r²SCAN, HSE06, DD-PBE0, HISS, with the search for lower states, in our DFT code (168 atoms): 135 s on one H200.", "single points in HSE06, with the search for lower states, in our DFT code (168 atoms): 39 s on one H200."]}